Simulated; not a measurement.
{"formula": "CrO3", "space_group": "Ama2", "property": "point defect", "of": {"defect": "Cr vacancy"}, "method": {"name": "r²SCAN+rVV10 supercell at one k-point, searched from several starting structures in PBEsol, corrected for its size, and set against HSE06's band edges", "program": "VASP 6.6.1, with our DFT code for the band edges and the permittivity, and pydefect 0.10.1 for the correction"}, "notes": ["Charges from +2 to −6 were calculated, in a supercell of 64 atoms whose images lie 10.0 Å apart. There, at one mean-value k-point, away from Γ, VASP relaxed 66 defect structures with PBEsol, and then, with r²SCAN+rVV10, the best at each charge that the defect held. A relaxation stops, often at its first step in the second functional, once it is predicted to gain under 4 meV more in the first or 8 meV in the second, and that gain is counted. One that runs out of steps may have up to 50 meV left. The size correction (after Kumagai and Oba) uses a static permittivity of 3.9 to 11.0 by axis.", "The remaining notes are on the crystal's structure and ground state.", "The gap in r²SCAN+rVV10 is typically 20 to 30% too narrow, by our tests."], "caution": "Some of these results are doubtful; see the notes after them.", "structure": {"cell": {"a": 5.684, "b": 8.253, "c": 4.683}, "sites": [["Cr", "4b", 0.25, 0.1033, 0], ["O", "4a", 0, 0, 0.1158], ["O", "4b", 0.25, 0.1192, 0.6679], ["O", "4b", 0.25, 0.2778, 0.1313]], "relaxed_in": "r²SCAN+rVV10", "starting_structure": "a calculated one from the Materials Project"}, "values": {"host_band_gap_eV": 3.41, "stable_charges": [1, 0, -1, -2], "transition_levels": [{"charges": "+1/0", "above_valence_band_eV": 1.18, "below_conduction_band_eV": 2.23}, {"charges": "0/-1", "above_valence_band_eV": 2.25, "below_conduction_band_eV": 1.16}, {"charges": "-1/-2", "above_valence_band_eV": 2.77, "below_conduction_band_eV": 0.64}], "formation_energy_with_fermi_level_at_valence_band_top_eV": {"+1": 1.08, "0": 2.25, "-1": 4.5, "-2": 7.27}, "formation_energy_with_fermi_level_in_mid_gap_eV": 2.25, "growth_for_these_energies": {"chemical_potentials_from_elements_at_0_K_eV": {"Cr": -6.75}, "in_equilibrium_with": ["the phases into which the crystal would decompose, in its place", "solid Cr₅O₁₂ from the Materials Project"]}, "unpaired_electrons": {"+1": 1, "0": 0, "-1": 1, "-2": 2}, "capture_of_a_carrier": {"charge_before": 1, "captures": "electron", "zero_phonon_line_eV": 2.23, "relaxation_energy_eV": 0.68, "mean_phonon_energy_meV": 67, "huang_rhys_factor": null, "classical_barrier_to_nonradiative_capture_eV": 0.9, "emission_peak_if_radiative_eV": 1.56, "emission_width_at_300_K_eV": 0.54}}, "ground_state": {"method": "r²SCAN+rVV10", "program": "our DFT code", "energy_above_hull_meV_per_atom": 43, "magnetic_order": "none"}, "notes_on_the_results": {"notes": ["Aligned by the mean electrostatic potential, HSE06's valence-band top lies 0.73 eV below r²SCAN+rVV10's, and its conduction-band bottom 0.46 eV above r²SCAN+rVV10's, whose gap is 2.22 eV with the supercell's settings. Unless it is said below, a deep level stays put while those edges move, so its depth changes by that edge's shift.", "At a charge of −2, with two unpaired electrons and 96% of the atoms' spin on two O, its 4 nearest O (at first 1.56 to 1.74 Å away) move by up to 0.4 Å outwards and 0.8 Å inwards, and two O have formed a bond of 1.23 Å. At a charge of −1, with one unpaired electron and 91% of the atoms' spin on two O, one O atom nearby moves 1.3 Å, and then has 1 O at 1.23 Å, while 3 other O atoms move 0.7 to 1.0 Å towards the site. At a charge of 0, one O atom nearby moves 1.6 Å, into the empty site, and then has 2 O at 1.34 to 1.48 Å, while 2 other O atoms move 0.9 to 1.4 Å, and 4 atoms have between them formed 3 O–O bonds of 1.34 to 1.49 Å. At a charge of +1, with one unpaired electron and 82% of the atoms' spin on three O, one O atom nearby moves 1.8 Å, into the empty site, and then has 2 O at 1.32 to 1.56 Å, while 2 other O atoms move 0.9 to 1.5 Å, and 4 atoms have between them formed 3 O–O bonds of 1.31 to 1.56 Å.", "By these energies the crystal can't form from O₂ at 1000 K and 1 bar (−1.10 eV for O), so, of the growths that its competing phases allow, the one that needs the least of that gas is taken, whether or not it is the best. These energies put the crystal 28 meV per atom above its competing phases of other formulas, which is within the functional's error, so it is taken as level with them, which narrows the chemical potentials' range or fixes them.", "At a charge of +1 the defect can capture an electron from the conduction-band bottom, which frees 2.23 eV. The atoms then move, by 5.7 amu^½ Å in mass-weighted distance, and give 0.68 eV to phonons, so the emission peaks at 1.56 eV. Of that relaxation, 0.14 eV is the correction for the cell's size, mostly for the ions' polarisation beyond it. The motion and its forces are only those within the cell. By the forces that set off that motion, the phonons' mean energy is 67 meV, and so the Huang–Rhys factor is 10. That makes the band 0.50 eV wide at half its height in the cold, and 0.54 eV at 300 K. The two states' parabolas cross 0.90 eV up, which is the classical barrier to capture without light. Any error in HSE06's gap passes into these energies. Stiff modes rule the phonons' mean energy, and far softer ones the atoms' motion, so that Huang–Rhys factor can't be trusted. The electron is taken from its band's edge, though by this method it first traps itself in this crystal, by perhaps 0.25 eV, which would lower the zero-phonon line by as much. In our tests in GaN, this method's emission peaks were 0.15 to 0.9 eV too low.", "At a charge of +2, 0, −2 and −4 at least one starting structure didn't settle, or rearranged the whole cell, and is left out. At a charge of −4 or above, the vacancy's holes can bond the anions around it in many ways. So further starting structures brought those anions together, or moved one towards the empty site. The most promising new structures, if any, were also relaxed in r²SCAN+rVV10, and count where it finds them clearly lower. A still lower one isn't ruled out.", "These numbers aren't settled, and are only for information. With the Fermi level at the valence-band top, the formation energy came out at 17.16 eV at a charge of −4.", "With the Fermi level at the valence-band top, the formation energy is 3.31 eV at a charge of +2. By these runs that charge is never stable, and in a larger cell the defect may not keep it.", "The size correction reaches 1.7 eV, so the energy at a charge of −2 is less sure. Each charge's spin was chosen at a k-point that splits degenerate levels, and in PBEsol unless another came close there, so a higher one may be the true one. Only the nearest neighbours are listed, so longer bonds may be left out. In such a compound of Cr, HSE06's gap may be too wide as well as too narrow, and the levels' depths err with it. The edges' error also passes into the formation energies of charged states, and of those with a shallow or localised carrier."], "on_the_method": {"known_error": "This sort of defect wasn't checked systematically, but donors' levels deeper than 0.1 eV were 0.4 eV from measured ones on average, and anion vacancies' 0.6 eV; formation energies were 0.5 eV off for Schottky and Frenkel pairs, nearly all in halides, and a like calculation of neutral oxygen vacancies was 0.8 eV off."}}, "run_times": {"this_property": ["Our DFT code, r²SCAN single point, 2 runs (8 atoms): 6 s (90 k-points) and 12 s (384 k-points) on 4 vCPUs (AMD EPYC).", "Our DFT code, r²SCAN single point with band energies, 3 runs (8 atoms, 90 k-points): from 8 s (bands at 34 k-points) to 14 s (bands at 103 k-points) on 4 vCPUs (AMD EPYC), summing to 33 s.", "Our DFT code, HSE06 single point with band energies (8 atoms, 90 k-points, bands at 2 k-points): 33 s on 16 vCPUs (AMD EPYC).", "Our DFT code, r²SCAN single point with band energies (8 atoms, 180 k-points, bands at 4 k-points): 7 s on 4 vCPUs (AMD EPYC).", "Our DFT code, r²SCAN DFPT Γ-point phonons, permittivity and Born charges with their ground state (8 atoms, 144 k-points, further k-points of its own for the field's response): 13 s on 16 vCPUs (AMD EPYC).", "pydefect, finite-size charge corrections, 64 runs: 2 to 4 s each on 4 vCPUs, summing to 2.6 min.", "Its runs, timed or not, include those on the perfect crystal, and any on an element, but not those behind its hull of competing phases."]}}